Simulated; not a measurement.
{"formula": "LaIr3Si7", "space_group": "R-3c", "property": "surface energy and band edges", "of": {"face": "(0 0 0 1)", "termination": "half a plane of La, with 3 Si at 0.58 Å beneath it as cut"}, "method": {"name": "r²SCAN on a slab, with HSE06 for the band edges that are marked so", "program": "dft", "known_error": "In our tests on ten faces, ionisation energies were on average 0.4 eV off in HSE06 and 0.8 in r²SCAN, and up to 1.1 and 1.7 too low (MgO), and seven faces' affinities 0.3 and 0.4 eV off on average, and up to 0.9 and 1.2; the surface energy is untested."}, "notes": ["The band edges given are the crystal's own.", "The surface stress is rough: in our test on one face of a metal, it went from 0.8 to 1.9 N/m with the mesh and the thickness.", "The cut leaves half of one plane on each side, and a face that ends in a whole plane can have very different values.", "The cut breaks 11.7 Ir–Si (2.46 Å) and 11.7 La–Si (3.18 to 3.24 Å) bonds per nm², besides 5.9 La–Ir (3.12 Å) contacts, for the two new faces together.", "The slab is bare and stoichiometric. A learned potential (PET-OMat) chose its cut and starting positions, from which r²SCAN relaxed it, with its middle held. A reconstruction may have been missed.", "The values leave out spin–orbit coupling.", "The remaining notes are on the crystal's structure and ground state.", "In an intermetallic compound, boride, carbide or silicide of a transition metal, the gap in r²SCAN can be too wide as well as too narrow."], "caution": "Some of these results are doubtful; see the notes after them.", "values": {"surface_energy_J_per_m2": 1.7, "ionisation_energy_eV": 3.94, "electron_affinity_eV": 3.66, "ionisation_energy_hse06_eV": 4.01, "electron_affinity_hse06_eV": 3.51, "work_function_eV": 4.12, "gap_at_face_eV": 0.0, "tensile_surface_stress_averaged_over_directions_N_per_m": 2.2, "outer_atoms_move_out_from_slab_middle_A": {"La": -0.01}}, "structure": {"cell": {"a": 7.682, "c": 20.334}, "sites": [["La", "6b", 0, 0, 0], ["Ir", "18e", 0.3172, 0, 0.25], ["Si", "6a", 0, 0, 0.25], ["Si", "36f", 0.0111, 0.1991, 0.1382]], "relaxed_in": "r²SCAN", "starting_structure": "a calculated one from the Alexandria database", "slab": {"atoms": 132, "thickness_A": 20.3, "surface_cell": {"a": 7.68, "b": 13.3, "gamma": 90.0}}}, "ground_state": {"method": "r²SCAN", "program": "dft", "energy_above_hull_meV_per_atom": 25, "magnetic_order": "none"}, "notes_on_the_results": {"notes": ["The face has states of its own at the Fermi level. Moments or a larger reconstruction could open a gap and lower the energy.", "In the slab's middle the Fermi level lies 0.2 eV under the crystal's gap. In a thick crystal, charge would pass between the face and the inside and bend the bands, so the ionisation energy and the affinity may be too low by about as much.", "The band edges in HSE06 rest on its gap for the crystal, of 0.51 eV. In our tests on eight semiconductors of Ru or Ir, HSE06's gaps were 0.3 eV wider than measured on average, and r²SCAN's were the nearer in six.", "HSE06 was run on a mesh that is coarse for a slab with no gap, so its band edges are less sure.", "Another cut of this face gives 1.71 J/m², as the mean of its two sides."]}, "run_times": {"this_property": ["The learned potential PET-OMat, first guess at the structure, which DFT may not use (22 atoms): 8 s on 4 vCPUs (Intel Xeon).", "The learned potential PET-OMat, screening and relaxations of candidate slabs, 3 runs (at most 128 atoms): from 95 s (1 face) to 7.3 min (14 faces) on 16 vCPUs (AMD EPYC), summing to 11 min.", "r²SCAN single point, 30 runs: from 16 s (44 atoms, 9 k-points, cell with vacuum) to 12 min (132 atoms, 35 k-points, cell with vacuum) on 16 vCPUs, summing to 96 min.", "r²SCAN single point, 2 runs (22 atoms): 15 s (80 k-points) and 49 s (96 k-points) on 4 vCPUs (Intel Xeon).", "r²SCAN relaxation in a fixed cell, 17 runs (cell with vacuum): from 15 s (44 atoms, 9 k-points, 6 steps) to 8.9 min (132 atoms, 15 k-points, 8 steps) on 16 vCPUs, summing to 42 min.", "HSE06 single point with band energies (22 atoms, 4×4×4 k-mesh, bands at 2 k-points): 87 s on 16 vCPUs (Intel Xeon).", "r²SCAN single point with band energies (22 atoms, 4×4×4 k-mesh, bands at 1 k-point): 17 s on 4 vCPUs (Intel Xeon).", "HSE06 single point, 5 runs (cell with vacuum): from 2.5 min (44 atoms, 9 k-points) to 14 min (88 atoms, 6 k-points) on 16 vCPUs (Intel Xeon), summing to 38 min.", "Together these used 50 vCPU-hours.", "These runs were for 6 cuts of its faces together."]}}